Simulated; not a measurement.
{"formula": "Cs4UBr7", "space_group": "C2/m", "property": "effective masses", "method": {"name": "r²SCAN+U without spin–orbit coupling or phonons, as the bare bands' conductivity masses, averaged over each edge's carriers at 300 K", "program": "The DFT code and BoltzTraP2 26.3.1"}, "notes": ["A carrier's mass is the harmonic mean over directions.", "The distance to the next band is the least at one k-point, among the states within 0.1 eV of the edge.", "A density-of-states mass is that of one band with both spins which would hold as many carriers.", "The moments are held in their order, which a real crystal may have lost at 300 K. Another order, even of nearly the same energy, can halve or double a heavy mass.", "Values are capped at 50 mₑ. A heavier mass is only rough, and the interpolation's noise can make it far too light.", "These masses can depend strongly on the U, and with the same U two codes differed by a quarter in one of our tests. Real carriers in such a crystal may hop as small polarons, which are left out.", "In reality an actinide's 5f bands are much changed by spin–orbit coupling and by correlation, which are left out, so the figures for any edge that is made of them are only a rough guide.", "Coordinates of k are in the reciprocal axes of the conventional cell.", "The remaining notes are on the crystal's structure and ground state.", "The ground state's moments on uranium are the spins alone, without the orbital moments that spin–orbit coupling brings. The real moments on uranium, and their order, may be quite different, or they may vanish.", "In our tests on UO₂, CeO₂ and CeF₃, the gap in r²SCAN+U was about 1 to 3 eV too narrow (against the measured gaps in Chen and Kaltsoyannis, J. Phys. Chem. C 126, 11426, 2022; Lukens et al., Chemical Science, 2023; and Itoh et al., Journal of Luminescence, 2009).", "With spin–orbit coupling a gap in r²SCAN+U is usually too narrow, so it needn't be nearer the real one than the gap without.", "r²SCAN+U can choose the wrong magnetic order, or give one to a crystal that really has none."], "caution": "Some of these results are doubtful; see the notes after them.", "values": {"electron_mass_mₑ": 2.0, "electron_masses_by_direction_mₑ": {"along b": 0.8, "along a": 4.9, "normal to the ab plane": 34}, "electron_density_of_states_mass_mₑ": 2.6, "effective_density_of_conduction_states_at_300_K_per_cm3": 1.1e+20, "conduction_bottom_at": "zone-boundary point k = (0, 0, 0.5)", "distance_to_the_next_conduction_band_of_its_spin_eV": 0.0, "distance_to_the_conduction_bottom_of_the_other_spin_eV": 0.6, "hole_mass_mₑ": 31, "hole_masses_by_direction_mₑ": {"along b": 11, "along a": "over 50", "normal to the ab plane": "over 50"}, "hole_density_of_states_mass_mₑ": 17, "effective_density_of_valence_states_at_300_K_per_cm3": 1.7e+21, "valence_top_at": "Γ", "distance_to_the_next_valence_band_of_its_spin_eV": 0.0, "distance_to_the_valence_top_of_the_other_spin_eV": 1.71}, "structure": {"cell": {"a": 18.198, "b": 5.939, "c": 12.343, "beta": 124.19}, "sites": [["Cs", "4i", 0.2681, 0, 0.6559], ["Cs", "4i", 0.4249, 0, 0.237], ["U", "2a", 0, 0, 0], ["Br", "2b", 0, 0.5, 0], ["Br", "4i", 0.078, 0, 0.2774], ["Br", "4i", 0.1714, 0, 0.036], ["Br", "4i", 0.3613, 0, 0.4591]], "relaxed_in": "r²SCAN+U (U = 1 eV on uranium)", "starting_structure": "a calculated one from the Alexandria database"}, "ground_state": {"method": "r²SCAN+U", "program": "dft", "energy_above_hull_meV_per_atom": 51, "magnetic_order": "ferromagnetic", "kind_of_order_is_decided_in_this_method": false}, "notes_on_the_results": {"notes": ["The valence band comes within 0.02 eV of its top at the zone-boundary point k = (0, 0, 0.5) too.", "Holes, whose edge lies at Γ: 11.2 mₑ along b, 170 along a and 3500 normal to the ab plane, with a harmonic mean of 31.3. Their band comes within 0.02 eV of that edge at the zone-boundary point k = (0, 0, 0.5), where the gap counts as direct. Their density-of-states mass, that of one band with both spins which would hold as many carriers as all their valleys do, is 16.5 mₑ. At the edge's own wavevector, the next band of its spin lies 0.01 eV lower. Among the states within 0.1 eV of the edge, that vertical distance falls to zero. The other spin's edge lies about 1.71 eV lower.", "The remaining notes are on the crystal's structure and ground state.", "The magnetic order is undecided, since the lowest states are too close to rank with confidence."], "on_the_method": {"known_error": "We have no test on magnets or on bands as narrow as its holes', whose masses depend strongly on the functional and the U, and whose real carriers often hop as small polarons."}}, "run_times": {"this_property": ["r²SCAN+U single point with band energies, 5 runs (12 atoms, 80 k-points, spin-polarised): from 41 s (bands at 35 k-points) to 2.4 min (bands at 320 k-points) on 16 vCPUs (Intel Xeon), summing to 8.5 min.", "BoltzTraP2, band interpolation and Boltzmann transport (12 atoms, 6 bands, 385 irreducible k-points): 3 s on 4 vCPUs (AMD EPYC).", "Together these used 2.3 vCPU-hours."]}}